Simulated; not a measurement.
{"material": "amorphous W₆₀Ir₄₀", "nominal_atomic_percent": {"Ir": 40.0, "W": 60.0}, "how_its_cells_were_made": "The learned potential PET-MAD-S 1.6 cooled 6 melts of about 100 atoms (starting temperature 2800 to 3100 K) at 67 to 220 K/ps, with its pressure corrected to DFT's, to 45% of their starting temperature, and then to 300 K in a few ps. VASP, in r²SCAN at one k-point, without spin, then relaxed each glass's atoms and volume at 0 K. So fast a quench leaves more disorder than a real glass has, and the composition may really crystallise or unmix.", "cell": "Number 1 of 4. One cell's values scatter about the glass's.", "atoms_in_the_cell": {"Ir": 40, "W": 60}, "structure": {"method": "A learned potential's quench, relaxed in r²SCAN by VASP.", "cubic_cell_side_angstrom": 11.633, "positions_angstrom": {"Ir": [[5.98, 9.18, 10.58], [3.27, 3.17, 11.05], [5.39, 3.83, 5.77], [0.21, 5.6, 1.53], [9.64, 7.35, 1.5], [9.68, 3.06, 9.97], [3.74, 7.54, 4.04], [1.1, 1.54, 7.35], [10.05, 1.87, 2.82], [5.61, 1.8, 11.03], [7.44, 5.55, 1.0], [5.54, 11.43, 9.05], [3.46, 9.77, 9.5], [3.19, 8.22, 6.59], [6.42, 1.99, 2.36], [2.1, 6.32, 8.37], [9.2, 9.91, 0.72], [7.0, 11.45, 0.3], [7.52, 3.28, 7.23], [2.13, 0.27, 4.99], [9.48, 0.7, 11.1], [1.82, 7.82, 2.15], [7.91, 8.53, 5.72], [4.44, 3.91, 3.17], [1.73, 9.89, 0.1], [5.1, 6.93, 0.24], [2.41, 3.66, 8.49], [5.96, 1.17, 6.67], [3.92, 1.6, 1.67], [0.2, 10.8, 6.69], [10.64, 8.87, 5.19], [10.9, 9.75, 10.23], [6.19, 8.74, 3.53], [7.71, 5.72, 6.01], [0.84, 7.0, 6.08], [7.73, 10.9, 7.47], [6.68, 11.04, 4.8], [0.08, 3.9, 3.7], [11.44, 4.61, 8.54], [2.43, 2.98, 4.45]], "W": [[7.13, 4.15, 3.6], [8.05, 6.7, 3.61], [11.36, 11.13, 3.84], [6.94, 6.49, 10.21], [5.48, 6.21, 2.71], [5.99, 5.37, 7.86], [10.01, 2.74, 7.38], [8.82, 9.37, 3.37], [8.33, 0.12, 2.55], [9.86, 5.36, 11.19], [11.13, 1.74, 5.33], [2.49, 10.88, 2.39], [7.87, 1.87, 4.94], [3.04, 11.07, 7.26], [3.48, 2.21, 6.6], [1.05, 11.36, 9.44], [3.37, 5.48, 6.12], [2.02, 3.54, 1.69], [7.33, 8.06, 8.18], [11.28, 11.6, 1.03], [11.16, 7.11, 8.96], [9.52, 4.64, 2.34], [3.32, 1.14, 9.36], [1.28, 8.94, 8.14], [9.52, 4.13, 5.06], [4.29, 11.14, 11.51], [1.52, 9.08, 4.52], [4.7, 7.63, 8.65], [11.37, 9.2, 2.16], [0.61, 2.31, 9.92], [5.46, 11.07, 2.42], [9.96, 6.7, 6.56], [0.19, 7.59, 11.47], [9.91, 9.24, 7.73], [1.85, 0.99, 0.2], [8.21, 10.31, 9.88], [7.63, 1.44, 9.06], [5.58, 7.17, 5.81], [4.05, 10.04, 4.68], [10.24, 0.43, 8.49], [1.26, 5.09, 10.71], [7.13, 3.95, 10.15], [9.3, 11.3, 5.51], [8.79, 5.35, 8.57], [4.63, 1.13, 4.3], [3.06, 5.69, 1.11], [9.04, 7.88, 10.52], [4.13, 8.87, 1.64], [5.42, 9.8, 7.01], [11.13, 3.03, 0.7], [5.4, 4.0, 0.75], [7.17, 8.32, 1.19], [8.27, 2.74, 0.73], [0.88, 4.32, 6.25], [1.04, 1.52, 2.83], [5.11, 3.0, 8.6], [10.93, 6.56, 3.87], [1.99, 5.66, 3.79], [4.16, 5.29, 9.87], [2.68, 7.58, 10.77]]}}, "density": {"method": "The volume that VASP's r²SCAN gave after the learned potential's quench.", "known_error": "Against 31 measured amorphous metals it was 3% high on average, and its root-mean-square error in a change was 9%.", "g_per_cm3": 19.7}, "resistivity": {"method": "Calculated by the Kubo–Greenwood formula, in r²SCAN without spin, by our plane-wave PAW DFT code, at 500 eV on a shifted 3×3×3 mesh. The formula's delta function is broadened to a half-width of 0.1 eV at 1/e of its height. The conductivity is averaged over the axes. The structure is VASP's relaxed one, with no thermal motion, so the temperature enters only by the Fermi function. Spin–orbit coupling, localisation beyond the cell, and a real sample's impurities, voids and surfaces are left out.", "known_error": "It narrowly missed our bar on 93 measured amorphous metals with under 40% of Mn, Fe and Co. It was about 10% low on average, and the root-mean-square error of the logarithm was 26% (32% among films), against 53% for one constant. By a split made afterwards, the 71 that are based on transition metals give 21% against 28%, with 83% of clearly different pairs in the right order, where our bar is 85%. All ten that measure over 300 µΩ cm came out at 0.4 to 0.7 of that. Only one of the 93 held nitrogen, and none was a boride or phosphide of an early transition metal.", "at_300_k_microohm_cm": 157.0, "at_other_broadenings_microohm_cm": {"0.05 eV": 156.0, "0.2 eV": 153.0, "0.4 eV": 144.0}, "notes_on_the_results": {"cautions": ["Among the checked alloys that were calculated at 100 to 200 µΩ cm, one constant did as well as this method (22%), so a small difference from another such alloy may not be real."]}}, "density_of_states": {"method": "Our sums over the same levels, in r²SCAN without spin, by our plane-wave PAW DFT code, each broadened by exp(−x²/s²) with s = 0.15 eV, and counting both spins.", "known_error": "It wasn't checked against measurements. A measured Sommerfeld coefficient is larger than the bare one, by the electrons' coupling to vibrations and spins.", "at_the_fermi_level_per_ev_and_atom": 0.65}, "run_times": ["r²SCAN ground state and Kubo–Greenwood sums in our DFT code (100 atoms): 373 s on 16 vCPUs (AMD EPYC)."]}